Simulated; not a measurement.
{"formula": "Cu2CdSiTe2Se2", "space_group": "Fmm2", "property": "point defect", "of": {"defect": "F on Te's site"}, "method": {"name": "r²SCAN+rVV10 supercell at one k-point, searched from several starting structures in PBEsol, corrected for its size, and set against HSE06's band edges", "program": "VASP 6.6.1, with our DFT code for the band edges and the permittivity, and pydefect 0.10.1 for the correction"}, "notes": ["Charges from +1 to −3 were calculated, in a supercell of 48 atoms whose images lie 11.0 Å apart. There, at one mean-value k-point, away from Γ, VASP relaxed 17 defect structures with PBEsol, and then, with r²SCAN+rVV10, the best at each charge that the defect held. A relaxation stops, often at its first step in the second functional, once it is predicted to gain under 4 meV more in the first or 8 meV in the second, and that gain is counted. One that runs out of steps may have up to 50 meV left. The size correction (after Kumagai and Oba) uses a static permittivity of 11.5 to 12.5 by axis.", "F₂ is taken as no richer than at 1000 K and 1 bar, and all else is at 0 K.", "The remaining notes are on the crystal's structure and ground state.", "r²SCAN+rVV10 puts Cu's and Ag's filled d levels too high, so such a compound's gap is typically 0.6 to 1.1 eV too narrow, and can close."], "caution": "Some of these results are doubtful; see the notes after them.", "values": {"host_band_gap_eV": 1.18, "stable_charges": [1, -1], "transition_levels": [{"charges": "+1/-1", "above_valence_band_eV": 0.94, "below_conduction_band_eV": 0.25}], "formation_energy_with_fermi_level_at_valence_band_top_eV": {"+1": 1.19, "-1": 3.06, "-2": 4.64, "-3": 6.41}, "formation_energy_with_fermi_level_in_mid_gap_eV": 1.78, "growth_for_these_energies": {"favours_the_defect": "most", "chemical_potentials_from_elements_at_0_K_eV": {"F": -4.17, "Te": -0.14}, "in_equilibrium_with": ["the phases into which the crystal would decompose, in its place", "solid CdTe from the Materials Project", "solid Cu₄Si from our own calculations", "solid Cu₇Te₄ from OQMD", "solid SiSe₂ (structure by analogy)", "solid Cd₄SiSe₆ from the Materials Project", "solid SiF₄ from the Materials Project"]}}, "structure": {"cell": {"a": 8.347, "b": 8.419, "c": 11.27}, "sites": [["Cu", "8b", 0.25, 0.25, 0], ["Cd", "4a", 0, 0, 0.2271], ["Si", "4a", 0, 0, 0.7296], ["Te", "8c", 0, 0.2308, 0.8715], ["Se", "8d", 0.2215, 0, 0.6047]], "relaxed_in": "r²SCAN+rVV10", "starting_structure": "a calculated one from the Open Quantum Materials Database"}, "ground_state": {"method": "r²SCAN+rVV10", "program": "our DFT code", "energy_above_hull_meV_per_atom": 32, "magnetic_order": "none"}, "notes_on_the_results": {"notes": ["Aligned by the mean electrostatic potential, HSE06's valence-band top lies 0.47 eV below r²SCAN+rVV10's, and its conduction-band bottom 0.14 eV above r²SCAN+rVV10's, whose gap is 0.58 eV with the supercell's settings. These values leave out spin–orbit coupling, which narrows the ground state's gap by 0.09 eV. Unless it is said below, a deep level stays put while those edges move, so its depth changes by that edge's shift.", "The level (+1/−1) takes more than one electron at once (negative U), and there the charge 0 lies 0.23 eV higher by a hydrogen-like estimate.", "At a charge of +1, it has 1 Si at 1.63 Å, where Te had 1 Si at 2.52 Å, 2 Cu at 2.55 Å and 1 Cd at 2.79 Å (of which 2 Cu are now 3.81 Å away and 1 Cd is now 3.08 Å away), and lies 1.1 Å off the site. At a charge of −1, it has 2 Cu at 2.10 Å and 1 Cd at 2.36 Å, where Te had 1 Si at 2.52 Å, 2 Cu at 2.55 Å and 1 Cd at 2.79 Å (of which 1 Si is now 3.16 Å away), and lies 0.9 Å off the site, and one Cd atom has moved 1.1 Å towards the defect's site.", "These energies put the crystal 32 meV per atom above its competing phases of other formulas, so it is taken as level with them, which narrows the chemical potentials' range or fixes them.", "The size correction reaches 1.8 eV, so the energy at a charge of −3 is less sure. Only the nearest neighbours are listed, so longer bonds may be left out."], "on_the_method": {"known_error": "Twenty donors' levels were 0.15 eV from measured ones on average, but the seven deeper than 0.1 eV were 0.4 off and the worst 1.4; formation energies were 0.5 eV off for Schottky and Frenkel pairs, nearly all in halides, and a like calculation of neutral oxygen vacancies was 0.8 eV off."}}, "run_times": {"this_property": ["Our DFT code, r²SCAN single point, 2 runs (8 atoms): 12 s (4×4×4 k-mesh) and 23 s (200 k-points) on 4 vCPUs (AMD EPYC).", "Our DFT code, r²SCAN single point with band energies, 4 runs (8 atoms): from 16 s (5×5×5 k-mesh, bands at 4 k-points) to 46 s (128 k-points, bands at 110 k-points) on 4 vCPUs (AMD EPYC), summing to 99 s.", "Our DFT code, HSE06 single point with band energies (8 atoms, 75 k-points, bands at 1 k-point): 63 s on 16 vCPUs (AMD EPYC).", "Our DFT code, r²SCAN DFPT Γ-point phonons, permittivity and Born charges with their ground state (8 atoms, 200 k-points, further k-points of its own for the field's response): 97 s on 16 vCPUs (AMD EPYC).", "pydefect, finite-size charge corrections, 18 runs: 1 to 2 s each on 4 vCPUs (AMD EPYC), summing to 35 s.", "Its runs, timed or not, include those on the perfect crystal, and any on an element, but not those behind its hull of competing phases."]}}